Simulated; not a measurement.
{"formula": "La2Ni4RhSi3", "space_group": "P-4m2", "property": "plasma frequency and Fermi velocity", "method": {"name": "r²SCAN", "program": "The DFT code and BoltzTraP2 26.3.1", "known_error": "In our tests on 28 metals, its plasma frequencies missed the measured ones by 13% in the median and were mostly too high, most of all in the magnets Fe and FeSn, at 1.7 and 2.6 times the measured."}, "notes": ["BoltzTraP2 interpolated the bands from 135 irreducible k-points. The sums over the Fermi surface are at 300 K, without spin–orbit coupling. The plasma frequency is Drude's, unscreened. All electrons are taken to have one mean free path λ, which isn't calculated. Correlations that make electrons heavier are left out."], "structure": {"cell": {"a": 4.052, "c": 9.88}, "sites": [["La", "2g", 0, 0.5, 0.2522], ["Ni", "1a", 0, 0, 0], ["Ni", "1b", 0.5, 0.5, 0], ["Ni", "2g", 0, 0.5, 0.641], ["Rh", "1c", 0.5, 0.5, 0.5], ["Si", "1d", 0, 0, 0.5], ["Si", "2g", 0, 0.5, 0.8829]], "relaxed_in": "r²SCAN", "starting_structure": "a calculated one from the Alexandria database"}, "values": {"plasma_frequency_eV": 3.79, "rms_fermi_velocity_1e5_m_per_s": 3.35, "resistivity_times_mean_free_path_1e-16_ohm_m2": 12.3, "lowest_plasma_frequency_eV": 2.13, "highest_plasma_frequency_eV": 4.39, "resistivity_times_mean_free_path_along_best_axis_1e-16_ohm_m2": 9.29, "resistivity_times_mean_free_path_along_worst_axis_1e-16_ohm_m2": 34.5}, "ground_state": {"method": "r²SCAN", "program": "dft", "energy_above_hull_meV_per_atom": 126, "magnetic_order": "none"}, "notes_on_the_results": {"notes": ["The plasma frequency is 4.39 eV in the ab plane and 2.13 along c, with a root mean square of 3.79. On their own k-mesh, these sums have 0.79 states per eV and atom at the Fermi level.", "The resistivity times λ is 9.29 × 10⁻¹⁶ Ω m² in the ab plane and 34.5 along c, with a harmonic mean of 12.3."]}, "run_times": {"this_property": ["r²SCAN single point with band energies (10 atoms, 294 k-points, bands at 56 k-points): 31 s on 4 vCPUs (Intel Xeon).", "r²SCAN single point with band energies, 2 runs (10 atoms, 294 k-points): 10 s (bands at 135 k-points) and 58 s (bands at 320 k-points) on 16 vCPUs (Intel Xeon).", "BoltzTraP2, band interpolation and Boltzmann transport, 2 runs (10 atoms): 3 s (8 bands, 56 irreducible k-points) and 3 s (9 bands, 135 irreducible k-points) on 4 vCPUs (AMD EPYC).", "Together these used 21 vCPU-minutes."]}}